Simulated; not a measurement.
{"fragment": "CHC", "formula": "C2H", "face": "Pt(111)", "about": "Part of a network of reactions for the thermal atomic layer deposition of Pt on itself. The slab was cut from the crystal at rev-vdW-DF2's lattice (a = 3.954 Å), and is 6.8 Å thick, with its lowest 50% of atoms held. In rev-vdW-DF2's tests of this slab with Cl, CO and an adatom, a finer k-mesh than the energies' moved an energy of adsorption by up to 0.02 eV (1.5%), a wider cell (where the site was the same) by 0.03 eV (1.7%), and more held layers by 0.04 eV (2.7%), where the percentages are of those energies' mean size.", "method": "Plane-wave PAW DFT. rev-vdW-DF2 made the structures and vibrations, from starts that learned potentials proposed, and r²SCAN+rVV10, optB88-vdW and RPBE are single points on those structures. optB88-vdW is close kin to rev-vdW-DF2, so their agreement shows little, and RPBE has no dispersion, so it binds large fragments too weakly. A star marks what is adsorbed. Each fragment is alone in its cell on a clean face, where a film that grows is crowded and rough. Energies are electronic, with no zero-point energy unless they say so. The slab is Pt76, with its lowest 38 atoms held, in a cell of 1.29 nm² by 22.5 Å, with a dipole correction. Its k-mesh is 2×2 shifted for structures and 3×3 shifted for energies, which are extrapolated from a Gaussian smearing of 0.2 eV. Each energy had a search for lower electronic states. rev-vdW-DF2's also tested for a magnet, and the other methods have spin only where it found one. Free molecules and solids were relaxed in rev-vdW-DF2 too, in cells and meshes of their own, and each method has one cutoff for them and the slab. Atoms count as bonded within 1.22 times the sum of their covalent radii plus 0.1 Å, and hollows of different stacking aren't told apart. Wavenumbers are with the slab held still, so by the reduced mass the stretch of a bond to one of its atoms is too low, by up to about half where that atom is much the lighter.", "search": "The learned potential PET-MAD relaxed 40 starts, which were made by docking it at random sites. It then tried 16 changes to the lowest. Another learned potential relaxed 96 more starts. DFT relaxed 5 of the proposed structures.", "known_errors": ["Against 9 binding energies of H, O and small molecules on Ru, Rh and Ir, derived from measurements, the mean absolute error was 0.33 eV (29% of the mean size) in rev-vdW-DF2, 0.49 (43%) in r²SCAN+rVV10, 0.33 (29%) in optB88-vdW and 0.29 (25%) in RPBE. In rev-vdW-DF2, all of them were too strong. RPBE's error is mostly that of NH₃ and two alkanes, which it binds too weakly or not at all. In rev-vdW-DF2, 7 differences between them of over 0.2 eV (0.61 on average) were 25% off, and 100% had the right sign. So rev-vdW-DF2 missed our pass mark (0.2 eV and 25%, with differences under 50% off and 85% right in sign). Trends between faces are barely tested. No measured case had a halogen, a precursor or a large ligand, or was on Mo or a compound.", "A random 75 early fragments were searched again, about three times as hard and from another seed. In rev-vdW-DF2 that found a state over 0.1 eV lower (3% of a mean formation energy) in 6 of them, by at most 0.8 eV. The larger ones among them had had about 50 to 65 starts on PET-MAD, where later ones have 112."], "formation_energy_eV": {"reaction": "2 CH4(g) → CHC* + 3.5 H2(g)", "rev-vdW-DF2": 2.92, "r²SCAN+rVV10": 2.94, "optB88-vdW": 3.05, "RPBE": 3.72, "range": "0.80 eV, 25% of their mean size (0.13 eV without RPBE)", "signs": "agree"}, "in_rev-vdW-DF2": {"bonded": "C to 3 Pt; C to 2 Pt", "bonds_to_the_slab_Å": {"C1–Pt(s)": [1.89, 2.19, 2.2], "C2–Pt(s)": [2.15, 2.15]}, "own_bonds_Å": {"C1–C2": 1.34, "C2–H3": 1.09}, "bader_charge_e": -0.24, "bader_charges_e": {"C1": -0.24, "C2": -0.15, "H3": 0.16}, "work_function_eV": {"clean": 5.95, "with_it": 5.6}, "d_band_centre_of_the_bonded_atoms_when_clean_eV": -2.18, "largest_move_of_a_slab_atom_Å": 0.23, "wavenumbers_cm-1": "189 272 320 368 477 720 830 1492 3161", "poses_and_their_eV_above_it_on_the_structures_mesh": [["C to 3 Pt; C to 2 Pt", 0.0], ["C to 3 Pt; C to 2 Pt", 0.06], ["C to 3 Pt; C to 2 Pt", 0.11], ["C to 3 Pt; C to 1 Pt", 0.11]], "structure_Å": "C1 0.00 0.00 1.16; C2 -1.23 -0.14 1.65; H3 -1.76 -0.20 2.60; Pt(s) -1.04 -1.63 0.12; Pt(s) -1.39 1.35 0.11; Pt(s) 1.55 0.18 0.08"}, "run_times": ["a search for a fragment's poses with the learned potential PET-MAD (79 atoms): 159 s on 16 vCPUs (Intel Xeon).", "relaxations with a learned potential, and not DFT (79 atoms): 6 s on one shared H100.", "rev-vdW-DF2 relaxation of a slab, 6 runs (76 to 79 atoms): 69 to 411 s each on 16 vCPUs (AMD EPYC, Intel Xeon).", "rev-vdW-DF2 single point on a slab, with a search for lower electronic states, 3 runs (76 to 79 atoms): 46 to 1,493 s each on 16 vCPUs (AMD EPYC, Intel Xeon).", "r²SCAN+rVV10 single point on a slab, with a search for lower electronic states, 2 runs (76 to 79 atoms): 208 to 244 s each on 16 vCPUs (AMD EPYC).", "optB88-vdW single point on a slab, with a search for lower electronic states, 2 runs (76 to 79 atoms): 71 to 83 s each on 16 vCPUs (AMD EPYC).", "RPBE single point on a slab, with a search for lower electronic states, 2 runs (76 to 79 atoms): 61 to 78 s each on 16 vCPUs (AMD EPYC).", "rev-vdW-DF2 force constants of an adsorbate by finite differences in the DFT code (79 atoms): 1,369 s on 16 vCPUs (Intel Xeon)."]}